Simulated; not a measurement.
{"formula": "V3Te4Se2", "space_group": "C2/m", "property": "one free layer's structure and bands, and the energy to peel it off the crystal", "method": {"name": "r²SCAN+rVV10", "program": "dft", "known_error": "Layers with moments or a Hubbard U are all but untested against measurement, and in our tests of r²SCAN+rVV10 on others its exfoliation energies lay within the wide scatter of measurements for three crystals and 35% under the one measurement for a fourth, and of gapless layers only graphene has been compared, whose work function it put 0.3 eV too low."}, "notes": ["The layer's values leave out spin–orbit coupling.", "The free layer keeps the order of spins that it has within the crystal, and no other was tried.", "r²SCAN can give a metal moments that the real one lacks, so the layer's may be false, and so may the bands that it has with them.", "The shortest contact between the crystal's layers is Te–Te.", "The layer was relaxed with about 14 Å of vacuum between its images, keeping its symmetry, and wasn't tested for distortions or unstable vibrations. Its cell is converged to about 0.3% by its stress, with any steps made between relaxations in fixed cells.", "The space group and the ground state are the bulk crystal's, as are the sizes of the errors in the later notes, though their warnings about the method hold for the layer too.", "The remaining notes are on the crystal's structure and ground state.", "Without a U, r²SCAN+rVV10 can turn an insulating sulfide or selenide with moments into a metal, as r²SCAN did GaV₄S₈ in our tests, though most such metals had no gap in HSE06 either.", "r²SCAN+rVV10 can give a metal moments that are too large, or that the real one lacks, and can choose the wrong order.", "r²SCAN's large moments on V made several metals' volumes over 5% too large in our tests."], "caution": "Some of these results are doubtful; see the notes after them.", "values": {"exfoliation_energy_meV_per_Å2": 26.6, "exfoliation_energy_meV_per_atom": 105, "exfoliation_energy_from_a_better_stacking_meV_per_Å2": 27.3, "layer_band_gap_eV": 0.0, "layer_states_at_fermi_level_per_eV_per_atom": 0.43, "layer_work_function_eV": 5.07, "layer_magnetic_order": "ferromagnetic", "layer_net_moment_μB_per_formula_unit": 4.6, "layer_thickness_between_outermost_nuclei_Å": 3.61, "layer_strain_when_freed_percent": {"least": -0.5, "greatest": -0.3}, "layer_spacing_in_the_crystal_Å": 6.19, "shortest_contact_between_layers_Å": 3.56}, "structure": {"free_layer": {"layer_group_in_its_standard_setting": "c2/m11", "cell": {"a": 3.671, "b": 9.766, "gamma": 100.83}, "columns": ["element", "x", "y", "height_Å", "moment_within_its_sphere_μB"], "atoms": [["V", 0.3565, 0.713, -0.104, 1.53], ["V", 0.0, 0.0, 0.0, 1.78], ["V", 0.6435, 0.287, 0.104, 1.53], ["Te", 0.5532, 0.1064, -1.803, -0.15], ["Te", 0.2244, 0.4488, -1.288, -0.09], ["Te", 0.7756, 0.5512, 1.288, -0.09], ["Te", 0.4468, 0.8936, 1.803, -0.15], ["Se", 0.8959, 0.7917, -1.544, -0.14], ["Se", 0.1041, 0.2083, 1.544, -0.14]], "relaxed_in": "r²SCAN+rVV10"}, "bulk_crystal": {"cell": {"a": 14.376, "b": 3.684, "c": 8.616, "beta": 105.41}, "sites": [["V", "2a", 0, 0, 0], ["V", "4i", 0.3606, 0, 0.7036], ["Te", "4i", 0.2913, 0, 0.3713], ["Te", "4i", 0.3598, 0, 0.0028], ["Se", "4i", 0.027, 0, 0.3031]], "relaxed_in": "r²SCAN+rVV10", "starting_structure": "a calculated one, made by putting other elements into a structure from the Materials Project or the Crystallography Open Database and relaxing it with the learned potential PET-OMat"}}, "ground_state": {"method": "r²SCAN+rVV10", "program": "dft", "energy_above_hull_meV_per_atom": 95, "magnetic_order": "ferromagnetic", "kind_of_order_is_decided_in_this_method": false}, "notes_on_the_results": {"notes": ["By an estimate from runs of rigid layers, the crystal would gain 0.7 meV/Å² by sliding its layers to another stacking.", "The remaining notes are on the crystal's structure and ground state.", "The magnetic order is undecided, since the lowest states are too close to rank with confidence."]}, "run_times": {"this_property": ["r²SCAN+rVV10 single point, 4 runs (9 atoms, spin-polarised): from 55 s (90 k-points, cell with vacuum) to 5.5 min (990 k-points) on 4 vCPUs, summing to 16 min.", "r²SCAN+rVV10 single point, 5 runs (9 atoms, 990 k-points, spin-polarised): 5 to 6 s each on one H100 GPU, summing to 27 s.", "r²SCAN+rVV10 single point, 5 runs (9 atoms, spin-polarised): from 21 s (90 k-points, cell with vacuum) to 2.4 min (990 k-points) on 16 vCPUs, summing to 7.1 min.", "r²SCAN+rVV10 relaxation in a fixed cell, 3 runs (9 atoms, 90 k-points, spin-polarised, cell with vacuum, 6 steps): 42 s to 2.1 min each on 16 vCPUs, summing to 3.6 min.", "r²SCAN+rVV10 relaxation in a fixed cell, 2 runs (9 atoms, 90 k-points, spin-polarised, cell with vacuum): 4 s (4 steps) and 4 s (5 steps) on one H100 GPU.", "r²SCAN+rVV10 single point with band energies (9 atoms, 90 k-points, bands at 123 k-points, spin-polarised, cell with vacuum): 38 s on 16 vCPUs (AMD EPYC).", "Together these used 4.1 vCPU-hours and 36 s of an H100."]}}